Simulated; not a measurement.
{"formula": "BaCaF2", "space_group": "R-3m", "property": "relaxed structure and formation energy", "method": {"name": "r²SCAN", "program": "dft", "known_error": "On oxides and halides in our tests, it missed measured formation enthalpies by 0.07 eV per atom and volumes by 1% on average. Its competing phases and elements may have used any of our builds. Put on one zero, their energies agreed within 0.13 meV per atom in nine of ten, but about one magnetic run in fifty ended in another state."}, "notes": ["A learned potential took the relaxation's first steps, and DFT finished it. No distortion of lower symmetry was looked for, except any that an order of spins or orbitals brings, so the crystal may be unstable against one.", "The hull is built from a list of measured and predicted phases of these elements, in the same method. Most of those were relaxed by a learned potential and then loosely by DFT, which in a few left the potential's cell as it was.", "The formation energy is relative to bcc Ba, fcc Ca and F₂ molecules.", "Our list of phases has no other structure of this formula, so none was compared."], "caution": "Some of these results are doubtful; see the notes after them.", "structure": {"cell": {"a": 4.392, "c": 18.904}, "sites": [["Ba", "3a", 0, 0, 0], ["Ca", "3b", 0, 0, 0.5], ["F", "6c", 0, 0, 0.3811]], "relaxed_in": "r²SCAN", "before_relaxation": {"source": "a calculated one from the Alexandria database", "space_group": "R-3m", "cell": {"a": 4.436, "c": 19.135}, "sites": [["Ba", "3a", 0, 0, 0], ["Ca", "3b", 0, 0, 0.5], ["F", "6c", 0, 0, 0.382]]}}, "values": {"formation_energy_eV_per_atom": -3.119, "energy_above_hull_meV_per_atom": 65, "cohesive_energy_eV_per_atom": 4.59, "band_gap_eV": 0.0, "states_at_fermi_level_per_eV_per_atom": 0.14, "unenhanced_sommerfeld_coefficient_mJ_per_K2_per_mol_of_atoms": 0.32, "density_g_per_cm3": 3.4, "volume_Å3_per_atom": 26.32, "magnetic_order": "none", "dimensions_of_bonding": 3, "is_polar": false, "nearest_neighbours_Å": {"Ca–F": 2.25, "Ba–F": 2.69}, "neighbours": {"Ba": "6 F at 2.69 Å", "Ca": "2 F at 2.25 Å (180° apart)", "F": "1 Ca at 2.25 Å and 3 Ba at 2.69 Å"}, "lowest_mixture_of_other_formulas": [{"formula": "CaF2", "space_group": "Fm-3m", "share_of_atoms": 0.75, "formation_energy_eV_per_atom": -4.245, "structure_is_from": "the Materials Project"}, {"formula": "Ba", "share_of_atoms": 0.25}], "energy_above_that_mixture_meV_per_atom": 65}, "notes_on_the_results": {"notes": ["The states at the Fermi level are averaged over about 0.1 eV. Its bands overlap so little that this average may be what gives it most of them, so they and the Sommerfeld coefficient are only rough.", "Through its 6 F, Ba shares edges with 6 Ba. That count leaves out Ca.", "No moments survive from a start with parallel spins.", "It has no gap, as the valence and conduction bands overlap, by at least 0.20 eV.", "Its bands, in r²SCAN, touch or overlap only slightly, and that functional can close a real gap."]}, "run_times": {"relaxation_and_ground_state": ["The learned potential PET-MAD, first guess at the structure, which DFT may not use (4 atoms): 9 s on 4 vCPUs (AMD EPYC).", "r²SCAN single point, 3 runs (4 atoms): from 5 s (196 k-points, light settings) to 7 s (196 k-points, spin-polarised, light settings) on 4 vCPUs (AMD EPYC), summing to 19 s.", "r²SCAN relaxation (4 atoms, 392 k-points, 5 steps): 11 s on 4 vCPUs (AMD EPYC).", "r²SCAN relaxation (4 atoms, 2,646 k-points, 4 steps): 12 s on 16 vCPUs (AMD EPYC).", "r²SCAN single point with band energies, 3 runs (4 atoms, 500 k-points): from 8 s (bands at 15 k-points) to 12 s (bands at 213 k-points) on 4 vCPUs (AMD EPYC), summing to 30 s.", "r²SCAN single point with band energies (4 atoms, 500 k-points, bands at 839 k-points): 7 s on 16 vCPUs (AMD EPYC).", "Together these used 9.7 vCPU-minutes."]}}